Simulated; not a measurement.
{"formula": "CuP4S3Br", "space_group": "P-1", "property": "effective masses", "method": {"name": "r²SCAN+rVV10 without spin–orbit coupling or phonons, as the bare bands' conductivity masses, averaged over each edge's carriers at 300 K", "program": "The DFT code and BoltzTraP2 26.3.1"}, "notes": ["A carrier's mass is the harmonic mean over directions.", "The distance to the next band is the least at one k-point, among the states within 0.1 eV of the edge.", "Values are capped at 50 mₑ. A heavier mass is only rough, and the interpolation's noise can make it far too light.", "Coordinates of k are in the reciprocal axes of the conventional cell.", "The remaining notes are on the crystal's structure and ground state.", "r²SCAN+rVV10 puts Cu's and Ag's filled d levels too high, so such a compound's gap is typically 0.6 to 1.1 eV too narrow, and can close."], "caution": "Some of these results are doubtful; see the notes after them.", "structure": {"cell": {"a": 6.328, "b": 9.208, "c": 15.535, "alpha": 98.8, "beta": 97.76, "gamma": 106.6}, "sites": [["Cu", "2i", -0.004, 0.1087, 0.292], ["Cu", "2i", 0.3546, 0.6582, 0.582], ["P", "2i", 0.0127, 0.8862, 0.3234], ["P", "2i", 0.1174, 0.1859, 0.1744], ["P", "2i", 0.1386, 0.3598, 0.0057], ["P", "2i", 0.1351, 0.5621, 0.3062], ["P", "2i", 0.154, 0.4468, 0.6215], ["P", "2i", 0.1931, 0.6851, 0.4503], ["P", "2i", 0.3476, 0.1114, 0.0925], ["P", "2i", 0.4661, 0.3443, 0.1865], ["S", "2i", 0.0834, 0.7305, 0.9113], ["S", "2i", 0.1344, 0.7419, 0.2381], ["S", "2i", 0.2219, 0.915, 0.4463], ["S", "2i", 0.2508, 0.1666, 0.9702], ["S", "2i", 0.2845, 0.2759, 0.6596], ["S", "2i", 0.4149, 0.4986, 0.1059], ["Br", "2i", 0.249, 0.3042, 0.4186], ["Br", "2i", 0.3772, 0.8882, 0.6917]], "relaxed_in": "r²SCAN+rVV10", "starting_structure": "a calculated one from the Materials Project"}, "values": {"electron_mass_mₑ": 3.4, "electron_masses_by_direction_mₑ": {"at 16° from b": 2.2, "at 13° from the normal to the bc plane": 3.7, "at 14° from the normal to the ab plane": 6.7}, "electron_mass_within_layers_mₑ": 2.8, "electron_density_of_states_mass_mₑ": 3.9, "effective_density_of_conduction_states_at_300_K_per_cm3": 2e+20, "conduction_bottom_at": "near k = (0.37, −0.54, 0.08)", "distance_to_the_next_conduction_band_eV": 0.0, "hole_mass_mₑ": 2.1, "hole_masses_by_direction_mₑ": {"at 4° from [110]": 1.2, "at 19° from a": 1.7, "normal to the ab plane": "over 50"}, "hole_mass_within_layers_mₑ": 1.4, "hole_density_of_states_mass_mₑ": 2.6, "effective_density_of_valence_states_at_300_K_per_cm3": 1.1e+20, "valence_top_at": "Γ", "distance_to_the_next_valence_band_eV": 0.03}, "ground_state": {"method": "r²SCAN+rVV10", "program": "dft", "energy_above_hull_meV_per_atom": 0, "magnetic_order": "none"}, "notes_on_the_results": {"notes": ["Holes, whose edge lies at Γ: 1.17 mₑ at 4° from [110], 1.74 at 19° from a and 140 normal to the ab plane, with a harmonic mean of 2.09. Within the layers the mass runs from 1.17 mₑ at 4° from [110] to 1.74 at 19° from a, with a harmonic mean of 1.40. Their density-of-states mass, with all bands and valleys, is 2.64 mₑ. At the edge's own wavevector, the next band lies 0.07 eV lower. Among the states within 0.1 eV of the edge, that vertical distance falls to about 0.03 eV.", "HSE06 puts the valence top at zone-boundary point k = (0, 0, 0.5), so the holes' masses may differ from these."], "on_the_method": {"known_error": "We have no test on bands as narrow as its electrons', whose masses depend strongly on the functional, and whose real carriers often hop as small polarons, while in our tests the holes' masses of nine semiconductors were 13% off HSE06's."}}, "run_times": {"this_property": ["r²SCAN+rVV10 single point with band energies, 6 runs (36 atoms, 12 k-points): from 9 s (bands at 2 k-points) to 1.8 min (bands at 320 k-points) on 16 vCPUs (AMD EPYC), summing to 6.8 min.", "BoltzTraP2, band interpolation and Boltzmann transport (36 atoms, 9 bands, 563 irreducible k-points): 5 s on 4 vCPUs (AMD EPYC).", "Together these used 1.8 vCPU-hours."]}}